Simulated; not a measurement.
{"material": "CrB on CdTe(110)", "family": "metallic compounds on III–V and II–VI semiconductors", "design": {"semiconductor": "CdTe", "face": "(110)", "contact": "CrB"}, "name": "CrB on CdTe(110)", "semiconductor": "CdTe", "semiconductor_face": "(110)", "contact": "CrB", "contact_structure": "relaxed from COD 9008948", "contact_space_group": "Cmcm", "spin": "none, so any magnetic order is left out", "terminating_element": null, "segregated_element": null, "method": "Periodic cells of alternating semiconductor and contact, each with two interfaces and its own orientation of the contact, which takes the strain. The learned potential PET-MAD chose each cell's endings and arrangement. Our DFT code then relaxed all but the semiconductor's middle in r²SCAN (PAW, 480 eV). A barrier joins r²SCAN's Fermi level to the bulk's HSE06 band edges through the electrostatic potential in that middle, with spin–orbit coupling in the valence edge. It and the interface energy are means of the cell's two interfaces. The interface energy is against the bulk semiconductor and the strained contact, whose strain energy is the learned potential's, at the chemical potentials given, which are in the middle of any range that is left free, and against the pure element for any added atoms. That with no reservoir has each cell at the potentials that favour it least, of those that the two crystals allow. A relaxation has settled once its forces are under 0.12 eV/Å and the next step promises under 0.03 eV, or once they are under 0.35 eV/Å and two steps have gained under 0.03 eV.", "check_against_measurements": {"summary": "This method failed its comparison with measurements on such contacts. Against 47 published barriers of cleanly laid contacts on III–V crystals, nearly all pure metals and two on an antimony-covered face, it was 0.30 eV off (root mean square), and 0.19 eV too low on average. The difference between two contacts on one crystal was 0.22 eV off, which is worse than the 0.17 eV of predicting none, though the difference between two semiconductors under one metal did beat that. These compounds, the ordered alloys and interface energies are unchecked. So these values are this method's, and aren't known to be a real contact's.", "properties": {}}, "notes": ["every interface is clean and at 0 K; the search lets the outer 3 to 4 Å of each crystal mix, which for a reactive metal can take up most or all of the contact, as that may be only 11 Å thick", "the search is short and can miss the lowest arrangement, and the barriers have no image lowering or band bending", "the k-mesh is shifted to leave out the zone's centre, so states at a band's very edge aren't sampled; a negative barrier means that the Fermi level lies in the band, and its size is rough", "VASP supplied the band edges' small steps from the k-mesh to the true extrema, and the spin–orbit shift", "the comparison with measurements above has no II–VI crystal; in a separate one, electron barriers on ZnS, ZnTe and CdTe were nearly 0.4 eV too low"], "caution": "Some of these results are doubtful; see the notes after them.", "electron_barrier_eV": -0.11, "hole_barrier_eV": 1.36, "hse06_band_gap_eV": 1.24, "interface_energy_J_per_m2": 2.96, "interface_energy_with_no_reservoir_J_per_m2": 3.32, "values_are": "means over the cells", "cells_without_a_result": 0, "barrier_standard_error_eV": 0.07, "barrier_standard_error_is": "from the 0.14 eV by which such a contact's cells usually scatter", "chemical_potentials_against_the_elements_eV": {"Cd": -0.57, "Te": -0.57, "Cr": -0.54, "B": -0.54}, "cells": [{"contact_face": "(110)", "contact_strains_percent": [-2.1, -3.4], "area_angstrom2": 91.3, "formula": "B64Cd33Cr77Te37", "electron_barrier_eV": -0.24, "hole_barrier_eV": 1.49, "interface_energy_J_per_m2": 2.66, "k_mesh": [4, 2, 1], "largest_force_eV_per_angstrom": 0.111, "relaxation_settled": true, "thickest_mixed_layer_angstrom": 0.0, "contact_atoms": 141, "contact_atoms_over_3.6_angstrom_from_the_semiconductors": 98, "structure_from_the_learned_potential": {"lattice_angstrom": [[4.639, 6.561, 0.0], [-9.278, 6.561, 0.0], [-1.657, -3.094, 39.769]], "species": ["Cr", "Cr", "Cr", "Cr", "Cr", "Cr", "Cr", "Cr", "B", "B", "B", "B", "B", "B", "B", "B", "B", "B", "B", "B", "B", "B", "B", "B", "Cr", "Cr", "Cr", "Cr", "Cr", "Cr", "Cr", "Cr", "Cr", "Cr", "Cr", "Cr", "Cr", "Cr", "Cd", "Te", "Te", "Te", "Te", "Te", "Cd", "Cd", "Te", "Te", "Cd", "Te", "Cd", "Cd", "Te", "Te", "Te", "Cd", "Cd", "Cd", "Te", "Te", "Te", "Cd", "Cd", "Cd", "Te", "Te", "Te", "Cd", "Cd", "Cd", "Te", "Te", "Te", "Cd", "Cd", "Cd", "Te", "Te", "Te", "Cd", "Cd", "Cd", "Te", "Te", "Te", "Cd", "Cd", "Cd", "Te", "Te", "Te", "Cd", "Cd", "Cd", "Cd", "Cd", "Cd", "Te", "Te", "Te", "Cd", "Te", "Cd", "Te", "Te", "Te", "Te", "Cd", "Cr", "Cr", "Cr", "Cr", "Cr", "Cr", "Cr", "Cr", "Cr", "Cr", "Cr", "Cr", "Cr", "Cr", "Cr", "B", "B", "B", "B", "B", "B", "B", "B", "B", "B", "B", "B", "B", "B", "B", "B", "Cr", "Cr", "Cr", "Cr", "Cr", "Cr", "Cr", "Cr", "Cr", "Cr", "Cr", "Cr", "Cr", "Cr", "Cr", "Cr", "B", "B", "B", "B", "B", "B", "B", "B", "B", "B", "B", "B", "B", "B", "B", "B", "Cr", "Cr", "Cr", "Cr", "Cr", "Cr", "Cr", "Cr", "Cr", "Cr", "Cr", "Cr", "Cr", "Cr", "Cr", "Cr", "B", "B", "B", "B", "B", "B", "B", "B", "B", "B", "B", "B", "B", "B", "B", "B", "Cr", "Cr", "Cr", "Cr", "Cr", "Cr", "Cr", "Cr"], "cartesian_positions_angstrom": [[0.613, 1.224, -16.662], [-1.694, 7.797, -16.65], [-1.706, 2.866, -16.654], [-4.022, 9.428, -16.638], [0.625, 6.149, -16.648], [-6.354, 6.146, -16.633], [2.937, 4.515, -16.633], [-4.03, 4.51, -16.634], [-2.885, 6.151, -15.879], [-0.558, 4.486, -15.875], [1.774, 7.784, -15.83], [1.767, 2.838, -15.825], [-0.539, 9.431, -15.827], [-5.224, 7.763, -15.82], [4.109, 6.17, -15.812], [-2.851, 11.066, -15.791], [-4.559, 11.129, -15.492], [0.086, 7.858, -15.484], [2.402, 6.204, -15.484], [-2.26, 4.564, -15.488], [0.077, 2.895, -15.48], [-2.245, 9.479, -15.457], [-4.616, 6.201, -15.449], [-6.904, 7.823, -15.417], [-1.072, 6.196, -14.83], [-5.724, 9.49, -14.764], [-3.416, 7.814, -14.761], [1.199, 4.55, -14.753], [-8.076, 6.151, -14.723], [-1.14, 1.294, -14.703], [-5.697, 4.493, -14.695], [-3.392, 2.894, -14.67], [-1.13, 3.68, -14.014], [-3.435, 5.398, -13.991], [1.142, 6.857, -13.98], [-1.143, 8.558, -13.964], [-3.528, 10.158, -13.948], [3.5, 5.309, -13.95], [1.201, 2.054, -13.238], [-4.916, 8.17, -12.633], [-1.557, 6.408, -12.3], [-4.446, 3.725, -12.322], [-3.805, 12.142, -12.159], [1.676, 5.0, -12.14], [-1.763, 1.738, -12.118], [-2.516, 9.427, -11.504], [-7.04, 8.458, -9.451], [-2.289, 1.518, -9.358], [-0.054, 6.572, -9.35], [-2.317, 8.306, -9.009], [-9.113, 6.635, -9.132], [-4.813, 7.047, -8.719], [-4.575, 4.911, -6.967], [-4.705, 11.467, -6.959], [-0.037, 4.938, -7.042], [-2.32, 10.025, -6.746], [-7.05, 9.791, -6.965], [-2.261, 3.21, -6.997], [-2.32, 8.201, -4.639], [-6.959, 8.201, -4.639], [-2.32, 1.64, -4.639], [-4.639, 6.561, -4.639], [-9.278, 6.561, -4.639], [0.0, 6.561, -4.639], [-4.639, 4.92, -2.32], [-4.639, 11.481, -2.32], [0.0, 4.92, -2.32], [-2.32, 9.841, -2.32], [-6.959, 9.841, -2.32], [-2.32, 3.28, -2.32], [-2.32, 8.201, 0.0], [-6.959, 8.201, 0.0], [-2.32, 1.64, 0.0], [-4.639, 6.561, 0.0], [-9.278, 6.561, 0.0], [0.0, 6.561, 0.0], [-4.639, 4.92, 2.32], [-4.639, 11.481, 2.32], [0.0, 4.92, 2.32], [-2.32, 9.841, 2.32], [-6.959, 9.841, 2.32], [-2.32, 3.28, 2.32], [-2.32, 8.201, 4.639], [-6.959, 8.201, 4.639], [-2.32, 1.64, 4.639], [-4.639, 6.561, 4.639], [-9.278, 6.561, 4.639], [0.0, 6.561, 4.639], [-4.612, 4.796, 6.886], [-4.653, 11.455, 6.966], [-0.008, 4.97, 7.007], [-2.35, 9.821, 6.939], [-6.998, 9.869, 6.938], [-2.234, 3.193, 6.975], [0.118, 7.005, 8.931], [-4.685, 6.774, 8.782], [-0.073, 0.225, 8.99], [-2.4, 8.287, 9.338], [-6.975, 8.263, 9.37], [-2.22, 1.886, 9.459], [-3.539, 9.222, 11.86], [-6.532, 5.081, 12.109], [-6.674, 8.469, 12.218], [-5.61, 11.636, 12.25], [-0.038, 4.399, 12.336], [-3.024, 6.024, 12.501], [0.591, 8.235, 12.556], [-0.377, 1.451, 13.329], [-0.474, 6.372, 14.1], [1.89, 4.756, 14.1], [-5.039, 9.736, 14.117], [-4.945, 4.886, 14.145], [-7.287, 6.526, 14.14], [-2.668, 3.198, 14.159], [-2.694, 8.057, 14.186], [-2.742, 10.454, 14.736], [1.842, 7.188, 14.819], [-5.057, 12.098, 14.832], [-7.342, 8.803, 14.875], [-0.476, 8.831, 14.888], [-5.051, 7.201, 14.895], [-0.473, 3.911, 14.913], [-2.761, 5.526, 15.008], [-1.588, 2.225, 15.603], [-8.589, 7.197, 15.611], [0.707, 5.538, 15.625], [-6.237, 5.542, 15.633], [-3.909, 8.844, 15.636], [-6.25, 10.465, 15.636], [-3.932, 3.874, 15.653], [-1.598, 7.171, 15.679], [-7.934, 5.593, 15.947], [-1.004, 0.656, 15.955], [-5.635, 3.965, 15.967], [1.32, 3.929, 15.975], [-3.298, 2.304, 15.985], [-5.611, 8.885, 15.999], [-0.975, 5.586, 16.026], [-3.3, 7.255, 16.029], [-4.463, 10.522, 16.769], [2.483, 5.582, 16.775], [0.179, 7.227, 16.793], [-6.785, 7.23, 16.794], [-2.15, 8.886, 16.806], [0.165, 2.303, 16.805], [-4.471, 5.592, 16.816], [-2.151, 3.933, 16.824], [-4.496, 8.018, 17.606], [-2.176, 11.294, 17.587], [-6.813, 9.652, 17.594], [-4.495, 12.928, 17.57], [0.146, 4.722, 17.597], [2.465, 8.004, 17.59], [-2.174, 6.37, 17.619], [0.139, 9.65, 17.591], [-5.668, 6.359, 18.405], [-3.348, 9.644, 18.396], [-7.982, 7.991, 18.396], [-5.664, 11.279, 18.386], [-1.027, 3.066, 18.409], [1.296, 6.35, 18.394], [-3.349, 4.711, 18.412], [-1.027, 7.996, 18.4], [-5.053, 4.765, 18.763], [-2.73, 8.054, 18.763], [-7.372, 6.406, 18.754], [-5.048, 9.695, 18.752], [-0.41, 1.475, 18.755], [1.913, 4.766, 18.751], [-2.734, 3.118, 18.767], [-0.406, 6.405, 18.76], [-1.586, 9.671, 19.574], [-3.905, 6.391, 19.576], [-3.904, 11.312, 19.568], [-6.222, 8.031, 19.576], [3.058, 6.385, 19.569], [0.74, 3.104, 19.571], [0.735, 8.026, 19.566], [-1.582, 4.747, 19.575], [-3.927, 8.818, 20.351], [-6.248, 5.538, 20.349], [-6.243, 10.456, 20.347], [-8.561, 7.175, 20.349], [0.716, 5.534, 20.348], [-1.603, 2.251, 20.351], [-1.607, 7.177, 20.353], [-3.928, 3.896, 20.357], [-5.098, 7.161, 21.171], [-2.779, 10.44, 21.165], [-7.412, 8.799, 21.169], [-5.095, 12.081, 21.159], [-0.453, 3.878, 21.161], [1.861, 7.158, 21.157], [-2.777, 5.523, 21.164], [-0.462, 8.799, 21.163], [-4.482, 5.572, 21.522], [-2.163, 8.852, 21.528], [-6.802, 7.208, 21.527], [-4.479, 10.492, 21.52], [0.164, 2.288, 21.517], [2.479, 5.572, 21.516], [-2.158, 3.93, 21.517], [0.157, 7.212, 21.52], [-1.021, 10.478, 22.324], [-3.336, 7.196, 22.34], [-3.339, 12.109, 22.336], [-5.649, 8.834, 22.336], [3.63, 7.194, 22.326], [1.311, 3.915, 22.328], [1.304, 8.835, 22.315], [-1.009, 5.557, 22.333]]}, "structure_relaxed_in_r2scan": {"lattice_angstrom": [[4.639, 6.561, 0.0], [-9.278, 6.561, 0.0], [-1.653, -3.083, 39.764]], "species": ["Cr", "Cr", "Cr", "Cr", "Cr", "Cr", "Cr", "Cr", "B", "B", "B", "B", "B", "B", "B", "B", "B", "B", "B", "B", "B", "B", "B", "B", "Cr", "Cr", "Cr", "Cr", "Cr", "Cr", "Cr", "Cr", "Cr", "Cr", "Cr", "Cr", "Cr", "Cr", "Cd", "Te", "Te", "Te", "Te", "Te", "Cd", "Cd", "Te", "Te", "Cd", "Te", "Cd", "Cd", "Te", "Te", "Te", "Cd", "Cd", "Cd", "Te", "Te", "Te", "Cd", "Cd", "Cd", "Te", "Te", "Te", "Cd", "Cd", "Cd", "Te", "Te", "Te", "Cd", "Cd", "Cd", "Te", "Te", "Te", "Cd", "Cd", "Cd", "Te", "Te", "Te", "Cd", "Cd", "Cd", "Te", "Te", "Te", "Cd", "Cd", "Cd", "Cd", "Cd", "Cd", "Te", "Te", "Te", "Cd", "Te", "Cd", "Te", "Te", "Te", "Te", "Cd", "Cr", "Cr", "Cr", "Cr", "Cr", "Cr", "Cr", "Cr", "Cr", "Cr", "Cr", "Cr", "Cr", "Cr", "Cr", "B", "B", "B", "B", "B", "B", "B", "B", "B", "B", "B", "B", "B", "B", "B", "B", "Cr", "Cr", "Cr", "Cr", "Cr", "Cr", "Cr", "Cr", "Cr", "Cr", "Cr", "Cr", "Cr", "Cr", "Cr", "Cr", "B", "B", "B", "B", "B", "B", "B", "B", "B", "B", "B", "B", "B", "B", "B", "B", "Cr", "Cr", "Cr", "Cr", "Cr", "Cr", "Cr", "Cr", "Cr", "Cr", "Cr", "Cr", "Cr", "Cr", "Cr", "Cr", "B", "B", "B", "B", "B", "B", "B", "B", "B", "B", "B", "B", "B", "B", "B", "B", "Cr", "Cr", "Cr", "Cr", "Cr", "Cr", "Cr", "Cr"], "cartesian_positions_angstrom": [[0.628, 1.242, -16.637], [-1.68, 7.794, -16.628], [-1.691, 2.867, -16.644], [-4.02, 9.424, -16.615], [0.635, 6.15, -16.631], [-6.339, 6.144, -16.618], [2.95, 4.508, -16.623], [-4.01, 4.504, -16.629], [-2.871, 6.142, -15.835], [-0.542, 4.498, -15.839], [1.788, 7.799, -15.825], [1.778, 2.837, -15.788], [-0.526, 9.43, -15.803], [-5.222, 7.749, -15.792], [4.134, 6.172, -15.798], [-2.836, 11.07, -15.758], [-4.552, 11.128, -15.443], [0.094, 7.855, -15.428], [2.425, 6.202, -15.478], [-2.252, 4.555, -15.444], [0.099, 2.904, -15.459], [-2.239, 9.474, -15.405], [-4.606, 6.197, -15.427], [-6.897, 7.825, -15.404], [-1.075, 6.206, -14.774], [-5.707, 9.46, -14.781], [-3.44, 7.825, -14.752], [1.238, 4.551, -14.751], [-8.055, 6.162, -14.725], [-1.131, 1.317, -14.693], [-5.645, 4.489, -14.679], [-3.379, 2.913, -14.626], [-1.082, 3.662, -13.973], [-3.459, 5.386, -13.948], [1.224, 6.877, -13.973], [-1.125, 8.58, -13.896], [-3.512, 10.174, -13.897], [3.516, 5.356, -13.905], [1.22, 2.02, -13.186], [-4.949, 8.208, -12.641], [-1.654, 6.402, -12.265], [-4.481, 3.704, -12.286], [-3.812, 12.182, -12.131], [1.647, 4.996, -12.151], [-1.735, 1.746, -12.103], [-2.569, 9.424, -11.475], [-7.034, 8.442, -9.41], [-2.335, 1.468, -9.353], [-0.079, 6.42, -9.601], [-2.287, 8.267, -8.974], [-9.138, 6.608, -9.228], [-4.785, 7.054, -8.723], [-4.586, 4.903, -6.948], [-4.716, 11.492, -6.959], [-0.051, 4.97, -7.07], [-2.35, 10.022, -6.784], [-7.071, 9.819, -6.979], [-2.25, 3.199, -7.046], [-2.32, 8.201, -4.639], [-6.959, 8.201, -4.639], [-2.32, 1.64, -4.639], [-4.639, 6.561, -4.639], [-9.278, 6.561, -4.639], [0.0, 6.561, -4.639], [-4.639, 4.92, -2.32], [-4.639, 11.481, -2.32], [0.0, 4.92, -2.32], [-2.32, 9.841, -2.32], [-6.959, 9.841, -2.32], [-2.32, 3.28, -2.32], [-2.32, 8.201, 0.0], [-6.959, 8.201, 0.0], [-2.32, 1.64, 0.0], [-4.639, 6.561, 0.0], [-9.278, 6.561, 0.0], [0.0, 6.561, 0.0], [-4.639, 4.92, 2.32], [-4.639, 11.481, 2.32], [0.0, 4.92, 2.32], [-2.32, 9.841, 2.32], [-6.959, 9.841, 2.32], [-2.32, 3.28, 2.32], [-2.32, 8.201, 4.639], [-6.959, 8.201, 4.639], [-2.32, 1.64, 4.639], [-4.639, 6.561, 4.639], [-9.278, 6.561, 4.639], [0.0, 6.561, 4.639], [-4.691, 4.905, 6.994], [-4.642, 11.455, 6.936], [-0.056, 4.977, 6.984], [-2.331, 9.785, 7.005], [-7.014, 9.91, 6.936], [-2.352, 3.264, 6.983], [-0.009, 7.022, 8.945], [-4.902, 6.454, 9.386], [-0.065, 0.313, 8.892], [-2.55, 8.18, 9.317], [-7.026, 8.375, 9.322], [-2.296, 1.847, 9.397], [-3.275, 9.422, 11.904], [-6.312, 5.266, 11.792], [-6.689, 8.546, 12.196], [-5.533, 11.638, 12.261], [0.0, 4.324, 12.31], [-2.879, 6.115, 12.471], [0.585, 8.224, 12.554], [-0.366, 1.433, 13.29], [-0.481, 6.332, 14.031], [1.882, 4.773, 14.062], [-5.002, 9.714, 14.09], [-4.975, 4.92, 14.073], [-7.259, 6.519, 14.06], [-2.633, 3.144, 14.138], [-2.683, 8.061, 14.164], [-2.755, 10.439, 14.832], [1.846, 7.189, 14.809], [-5.068, 12.084, 14.834], [-7.336, 8.766, 14.853], [-0.478, 8.796, 14.858], [-5.059, 7.153, 14.856], [-0.48, 3.894, 14.878], [-2.783, 5.518, 14.961], [-1.585, 2.218, 15.595], [-8.586, 7.184, 15.563], [0.713, 5.531, 15.593], [-6.233, 5.533, 15.596], [-3.916, 8.812, 15.622], [-6.256, 10.46, 15.585], [-3.929, 3.863, 15.588], [-1.591, 7.152, 15.646], [-7.932, 5.597, 15.915], [-0.997, 0.645, 15.915], [-5.624, 3.949, 15.931], [1.316, 3.912, 15.941], [-3.31, 2.287, 15.973], [-5.618, 8.864, 15.97], [-0.982, 5.558, 15.981], [-3.297, 7.23, 16.009], [-4.468, 10.513, 16.758], [2.494, 5.574, 16.763], [0.174, 7.207, 16.775], [-6.787, 7.221, 16.773], [-2.147, 8.872, 16.805], [0.165, 2.276, 16.776], [-4.465, 5.568, 16.798], [-2.16, 3.918, 16.803], [-4.494, 8.016, 17.589], [-2.17, 11.289, 17.556], [-6.809, 9.651, 17.558], [-4.485, 12.919, 17.544], [0.151, 4.72, 17.569], [2.471, 7.996, 17.568], [-2.169, 6.364, 17.599], [0.142, 9.649, 17.565], [-5.664, 6.35, 18.394], [-3.344, 9.639, 18.394], [-7.979, 7.988, 18.386], [-5.662, 11.273, 18.383], [-1.02, 3.059, 18.396], [1.297, 6.342, 18.389], [-3.346, 4.704, 18.403], [-1.021, 7.988, 18.398], [-5.051, 4.76, 18.757], [-2.725, 8.049, 18.761], [-7.366, 6.4, 18.745], [-5.045, 9.689, 18.747], [-0.403, 1.471, 18.745], [1.913, 4.758, 18.745], [-2.727, 3.113, 18.76], [-0.404, 6.398, 18.758], [-1.578, 9.667, 19.568], [-3.9, 6.387, 19.568], [-3.902, 11.314, 19.562], [-6.219, 8.026, 19.568], [3.06, 6.381, 19.564], [0.746, 3.1, 19.566], [0.744, 8.021, 19.558], [-1.575, 4.74, 19.57], [-3.92, 8.825, 20.355], [-6.239, 5.538, 20.355], [-6.23, 10.459, 20.353], [-8.55, 7.175, 20.353], [0.726, 5.538, 20.357], [-1.59, 2.252, 20.354], [-1.599, 7.184, 20.358], [-3.923, 3.901, 20.361], [-5.086, 7.163, 21.17], [-2.768, 10.444, 21.172], [-7.401, 8.802, 21.169], [-5.085, 12.089, 21.167], [-0.448, 3.882, 21.16], [1.874, 7.167, 21.16], [-2.768, 5.524, 21.163], [-0.451, 8.804, 21.166], [-4.472, 5.575, 21.529], [-2.153, 8.855, 21.531], [-6.789, 7.211, 21.527], [-4.468, 10.498, 21.526], [0.172, 2.295, 21.52], [2.49, 5.58, 21.521], [-2.15, 3.934, 21.525], [0.17, 7.217, 21.522], [-0.999, 10.482, 22.353], [-3.333, 7.192, 22.358], [-3.324, 12.118, 22.352], [-5.636, 8.829, 22.346], [3.637, 7.21, 22.342], [1.318, 3.919, 22.335], [1.314, 8.845, 22.341], [-1.003, 5.556, 22.343]]}}, {"contact_face": "(001)", "contact_strains_percent": [3.1, -2.2], "area_angstrom2": 91.3, "formula": "B79Cd34Cr81Te37", "electron_barrier_eV": 0.04, "hole_barrier_eV": 1.21, "interface_energy_J_per_m2": 3.13, "k_mesh": [4, 2, 1], "largest_force_eV_per_angstrom": 0.119, "relaxation_settled": true, "thickest_mixed_layer_angstrom": 0.0, "contact_atoms": 160, "contact_atoms_over_3.6_angstrom_from_the_semiconductors": 116, "structure_from_the_learned_potential": {"lattice_angstrom": [[4.639, 6.561, 0.0], [-9.278, 6.561, 0.0], [-0.202, -3.912, 42.354]], "species": ["Cr", "B", "B", "Cr", "B", "B", "Cr", "Cr", "B", "Cr", "B", "Cr", "Cr", "Cr", "B", "B", "Cr", "Cr", "Cr", "Cr", "B", "B", "Cr", "Cr", "B", "B", "B", "Cr", "Cr", "B", "B", "B", "Cr", "Cr", "Cr", "Cr", "B", "Cr", "B", "Cr", "Cr", "B", "B", "B", "B", "Cr", "B", "B", "B", "Cr", "Cd", "Te", "Cd", "Te", "Te", "Te", "Cd", "Te", "Te", "Cd", "Cd", "Te", "Te", "Cd", "Cd", "Cd", "Te", "Te", "Te", "Te", "Cd", "Cd", "Cd", "Te", "Te", "Te", "Cd", "Cd", "Cd", "Te", "Te", "Te", "Cd", "Cd", "Cd", "Te", "Te", "Te", "Cd", "Cd", "Cd", "Te", "Te", "Te", "Cd", "Cd", "Cd", "Te", "Te", "Te", "Cd", "Cd", "Cd", "Te", "Te", "Te", "Cd", "Cd", "Cd", "Cd", "Cd", "Te", "Cd", "Te", "Te", "Cd", "Te", "Te", "Cd", "Te", "Te", "B", "B", "B", "B", "B", "Cr", "Cr", "Cr", "B", "Cr", "Cr", "Cr", "Cr", "Cr", "B", "B", "Cr", "Cr", "Cr", "B", "B", "B", "B", "Cr", "B", "B", "Cr", "Cr", "Cr", "Cr", "B", "B", "Cr", "B", "Cr", "Cr", "B", "Cr", "Cr", "B", "B", "Cr", "Cr", "Cr", "B", "B", "B", "B", "B", "B", "B", "B", "B", "B", "Cr", "Cr", "Cr", "Cr", "Cr", "Cr", "Cr", "Cr", "Cr", "Cr", "Cr", "Cr", "Cr", "Cr", "Cr", "Cr", "B", "B", "B", "B", "B", "B", "B", "B", "B", "B", "B", "B", "B", "B", "B", "B", "Cr", "Cr", "Cr", "Cr", "Cr", "Cr", "Cr", "Cr", "Cr", "Cr", "Cr", "Cr", "Cr", "Cr", "Cr", "Cr", "B", "B", "B", "B", "B", "B", "B", "B"], "cartesian_positions_angstrom": [[-0.54, 4.02, -18.664], [-0.366, 1.813, -18.667], [-7.317, 6.766, -18.661], [-7.509, 8.942, -18.656], [-6.157, 10.835, -18.645], [-2.676, 3.474, -18.648], [0.615, 8.131, -18.636], [-5.185, 7.303, -18.636], [-4.968, 5.12, -18.64], [-2.851, 5.674, -18.633], [-3.847, 9.209, -18.628], [-1.706, 9.775, -18.625], [2.93, 6.472, -18.631], [-4.033, 11.396, -18.631], [-1.496, 7.572, -18.612], [0.799, 5.955, -18.612], [-6.543, 5.385, -17.296], [1.545, 4.535, -17.28], [-3.065, 7.84, -17.233], [-8.889, 6.995, -17.243], [0.231, 2.604, -17.215], [-2.065, 4.327, -17.205], [-1.911, 2.103, -17.2], [-4.209, 3.739, -17.18], [-3.256, 10.019, -17.162], [-6.718, 7.604, -17.172], [-5.61, 11.642, -17.163], [-0.749, 6.196, -17.162], [-5.403, 9.47, -17.152], [-0.919, 8.446, -17.137], [-4.393, 5.964, -17.138], [1.395, 6.776, -17.136], [-0.455, 3.986, -15.903], [0.725, 8.229, -15.818], [-4.002, 11.48, -15.791], [-2.81, 5.703, -15.796], [-7.337, 6.724, -15.788], [2.98, 6.48, -15.761], [-2.569, 3.546, -15.758], [-1.759, 9.818, -15.737], [-7.552, 8.944, -15.741], [-0.358, 1.803, -15.745], [-3.896, 9.26, -15.721], [-5.028, 5.109, -15.705], [-6.246, 10.846, -15.693], [-5.23, 7.27, -15.686], [-1.377, 7.599, -15.678], [1.444, 4.405, -15.178], [-6.621, 5.304, -15.161], [-8.952, 6.785, -14.484], [-0.195, 5.924, -14.13], [-3.09, 7.847, -14.084], [-4.129, 3.76, -13.986], [2.069, 7.595, -13.525], [-6.71, 7.977, -13.44], [-4.549, 11.838, -12.048], [2.442, 3.636, -11.638], [-0.125, 4.854, -11.501], [-4.552, 4.886, -11.474], [-2.391, 10.143, -11.425], [-2.306, 3.126, -11.271], [-6.926, 8.376, -9.341], [-2.35, 8.26, -9.322], [-9.143, 6.587, -9.433], [-0.095, 6.523, -9.222], [-4.686, 6.696, -9.154], [2.317, 7.997, -9.096], [-4.645, 4.919, -6.97], [-4.606, 11.539, -7.052], [-0.018, 4.893, -6.928], [-2.341, 9.854, -6.923], [-6.919, 9.874, -6.917], [-2.328, 3.278, -6.917], [-2.32, 8.201, -4.639], [-6.959, 8.201, -4.639], [-2.32, 1.64, -4.639], [-4.639, 6.561, -4.639], [-9.278, 6.561, -4.639], [0.0, 6.561, -4.639], [-4.639, 4.92, -2.32], [-4.639, 11.481, -2.32], [0.0, 4.92, -2.32], [-2.32, 9.841, -2.32], [-6.959, 9.841, -2.32], [-2.32, 3.28, -2.32], [-2.32, 8.201, 0.0], [-6.959, 8.201, 0.0], [-2.32, 1.64, 0.0], [-4.639, 6.561, 0.0], [-9.278, 6.561, 0.0], [0.0, 6.561, 0.0], [-4.639, 4.92, 2.32], [-4.639, 11.481, 2.32], [0.0, 4.92, 2.32], [-2.32, 9.841, 2.32], [-6.959, 9.841, 2.32], [-2.32, 3.28, 2.32], [-2.32, 8.201, 4.639], [-6.959, 8.201, 4.639], [-2.32, 1.64, 4.639], [-4.639, 6.561, 4.639], [-9.278, 6.561, 4.639], [0.0, 6.561, 4.639], [-4.672, 4.969, 6.958], [-4.629, 11.482, 7.02], [0.018, 4.842, 6.939], [-2.307, 9.785, 6.983], [-6.902, 9.786, 6.993], [-2.378, 3.384, 6.831], [-4.4, 6.711, 9.127], [-0.219, 6.611, 9.076], [2.138, 8.215, 9.107], [-0.118, 0.15, 9.198], [-6.906, 8.094, 9.296], [-2.235, 8.475, 9.434], [-6.234, 9.398, 11.658], [0.317, 4.681, 11.784], [-3.45, 5.839, 11.828], [1.623, 8.546, 11.827], [3.877, 6.625, 12.26], [-2.758, 11.014, 12.288], [-4.198, 7.587, 12.993], [-0.809, 10.042, 13.07], [-0.048, 8.601, 13.529], [-1.203, 4.526, 13.581], [-5.76, 7.755, 13.594], [2.406, 4.687, 13.622], [-0.838, 2.414, 13.618], [-2.144, 8.098, 13.638], [1.228, 2.828, 13.631], [-5.442, 5.609, 13.669], [-7.863, 7.224, 13.685], [-3.369, 3.927, 13.699], [0.115, 6.385, 13.722], [-4.444, 9.516, 13.734], [-5.212, 11.033, 14.954], [1.741, 6.142, 14.957], [-3.038, 11.607, 14.994], [1.573, 8.356, 14.995], [3.9, 6.698, 14.989], [-1.729, 3.664, 15.016], [-0.58, 7.81, 15.041], [-2.852, 9.409, 15.04], [-6.333, 6.92, 15.045], [-1.843, 5.901, 15.056], [-3.986, 5.329, 15.059], [0.608, 2.007, 15.042], [-6.517, 9.146, 15.062], [0.431, 4.219, 15.087], [-4.199, 7.519, 15.144], [-0.715, 9.991, 15.16], [-4.606, 11.881, 16.414], [2.356, 6.96, 16.422], [-0.946, 2.284, 16.467], [-2.304, 10.258, 16.478], [-7.902, 7.197, 16.472], [2.541, 4.768, 16.461], [-1.136, 4.495, 16.49], [-5.575, 5.564, 16.492], [0.215, 6.408, 16.484], [-3.422, 6.132, 16.504], [0.058, 8.592, 16.498], [-3.255, 3.93, 16.501], [-4.421, 9.683, 16.493], [-2.102, 8.047, 16.507], [1.191, 2.843, 16.5], [-5.77, 7.764, 16.514], [-5.203, 11.046, 17.905], [-6.366, 6.926, 17.941], [1.765, 6.119, 17.907], [0.594, 2.005, 17.93], [-0.554, 7.754, 17.938], [-1.715, 3.649, 17.935], [-2.884, 9.403, 17.935], [-4.035, 5.292, 17.944], [-6.546, 9.135, 17.931], [-3.073, 11.598, 17.923], [0.414, 4.213, 17.927], [3.89, 6.671, 17.902], [-1.899, 5.854, 17.948], [1.583, 8.31, 17.928], [-4.225, 7.49, 17.949], [-0.747, 9.953, 17.948], [-7.9, 7.221, 19.38], [-4.421, 9.684, 19.374], [-0.938, 2.297, 19.379], [2.539, 4.761, 19.366], [-3.253, 3.938, 19.387], [0.227, 6.4, 19.379], [-5.577, 5.578, 19.387], [-2.096, 8.042, 19.381], [-4.611, 11.881, 19.361], [-5.768, 7.776, 19.382], [2.358, 6.954, 19.364], [1.191, 2.857, 19.376], [0.041, 8.597, 19.38], [-1.122, 4.493, 19.383], [-2.288, 10.242, 19.376], [-3.443, 6.134, 19.388], [-5.205, 11.038, 20.81], [-6.362, 6.936, 20.825], [1.761, 6.116, 20.816], [0.597, 2.019, 20.826], [-0.555, 7.756, 20.824], [-1.717, 3.655, 20.832], [-2.88, 9.396, 20.818], [-4.036, 5.292, 20.832], [-6.55, 9.134, 20.82], [-3.07, 11.595, 20.815], [0.413, 4.213, 20.823], [3.891, 6.674, 20.811], [-1.903, 5.852, 20.829], [1.577, 8.313, 20.819], [-4.227, 7.491, 20.828], [-0.744, 9.952, 20.824], [-7.902, 7.225, 22.263], [-4.422, 9.676, 22.251], [-0.938, 2.3, 22.279], [2.535, 4.758, 22.259], [-3.251, 3.944, 22.284], [0.224, 6.402, 22.271], [-5.579, 5.576, 22.27], [-2.093, 8.041, 22.263], [-4.609, 11.874, 22.253], [-5.768, 7.776, 22.27], [2.354, 6.961, 22.262], [1.192, 2.861, 22.278], [0.043, 8.602, 22.269], [-1.122, 4.5, 22.281], [-2.282, 10.241, 22.257], [-3.446, 6.136, 22.278]]}, "structure_relaxed_in_r2scan": {"lattice_angstrom": [[4.639, 6.561, 0.0], [-9.278, 6.561, 0.0], [-0.201, -3.916, 42.354]], "species": ["Cr", "B", "B", "Cr", "B", "B", "Cr", "Cr", "B", "Cr", "B", "Cr", "Cr", "Cr", "B", "B", "Cr", "Cr", "Cr", "Cr", "B", "B", "Cr", "Cr", "B", "B", "B", "Cr", "Cr", "B", "B", "B", "Cr", "Cr", "Cr", "Cr", "B", "Cr", "B", "Cr", "Cr", "B", "B", "B", "B", "Cr", "B", "B", "B", "Cr", "Cd", "Te", "Cd", "Te", "Te", "Te", "Cd", "Te", "Te", "Cd", "Cd", "Te", "Te", "Cd", "Cd", "Cd", "Te", "Te", "Te", "Te", "Cd", "Cd", "Cd", "Te", "Te", "Te", "Cd", "Cd", "Cd", "Te", "Te", "Te", "Cd", "Cd", "Cd", "Te", "Te", "Te", "Cd", "Cd", "Cd", "Te", "Te", "Te", "Cd", "Cd", "Cd", "Te", "Te", "Te", "Cd", "Cd", "Cd", "Te", "Te", "Te", "Cd", "Cd", "Cd", "Cd", "Cd", "Te", "Cd", "Te", "Te", "Cd", "Te", "Te", "Cd", "Te", "Te", "B", "B", "B", "B", "B", "Cr", "Cr", "Cr", "B", "Cr", "Cr", "Cr", "Cr", "Cr", "B", "B", "Cr", "Cr", "Cr", "B", "B", "B", "B", "Cr", "B", "B", "Cr", "Cr", "Cr", "Cr", "B", "B", "Cr", "B", "Cr", "Cr", "B", "Cr", "Cr", "B", "B", "Cr", "Cr", "Cr", "B", "B", "B", "B", "B", "B", "B", "B", "B", "B", "Cr", "Cr", "Cr", "Cr", "Cr", "Cr", "Cr", "Cr", "Cr", "Cr", "Cr", "Cr", "Cr", "Cr", "Cr", "Cr", "B", "B", "B", "B", "B", "B", "B", "B", "B", "B", "B", "B", "B", "B", "B", "B", "Cr", "Cr", "Cr", "Cr", "Cr", "Cr", "Cr", "Cr", "Cr", "Cr", "Cr", "Cr", "Cr", "Cr", "Cr", "Cr", "B", "B", "B", "B", "B", "B", "B", "B"], "cartesian_positions_angstrom": [[-0.551, 4.028, -18.647], [-0.37, 1.818, -18.656], [-7.32, 6.78, -18.648], [-7.51, 8.957, -18.64], [-6.151, 10.846, -18.642], [-2.676, 3.478, -18.628], [0.607, 8.129, -18.637], [-5.186, 7.314, -18.623], [-4.976, 5.132, -18.633], [-2.856, 5.672, -18.608], [-3.852, 9.224, -18.63], [-1.711, 9.773, -18.603], [2.923, 6.481, -18.619], [-4.038, 11.413, -18.629], [-1.508, 7.581, -18.607], [0.797, 5.962, -18.602], [-6.553, 5.398, -17.271], [1.543, 4.534, -17.277], [-3.073, 7.844, -17.218], [-8.886, 7.003, -17.221], [0.216, 2.619, -17.204], [-2.072, 4.32, -17.167], [-1.915, 2.109, -17.188], [-4.228, 3.739, -17.181], [-3.261, 10.029, -17.172], [-6.712, 7.621, -17.157], [-5.594, 11.657, -17.161], [-0.747, 6.203, -17.164], [-5.401, 9.494, -17.152], [-0.93, 8.44, -17.123], [-4.399, 5.952, -17.119], [1.39, 6.789, -17.121], [-0.46, 3.966, -15.872], [0.718, 8.237, -15.832], [-3.996, 11.474, -15.796], [-2.841, 5.676, -15.791], [-7.333, 6.738, -15.777], [2.999, 6.475, -15.755], [-2.593, 3.517, -15.722], [-1.802, 9.809, -15.736], [-7.565, 8.954, -15.742], [-0.369, 1.819, -15.715], [-3.913, 9.263, -15.735], [-5.036, 5.109, -15.696], [-6.238, 10.868, -15.699], [-5.237, 7.278, -15.683], [-1.399, 7.586, -15.684], [1.463, 4.442, -15.18], [-6.617, 5.326, -15.133], [-8.924, 6.833, -14.479], [-0.204, 5.976, -14.183], [-3.091, 7.865, -14.064], [-4.186, 3.73, -13.972], [2.089, 7.572, -13.506], [-6.7, 8.052, -13.449], [-4.518, 11.836, -12.051], [2.451, 3.682, -11.65], [-0.139, 4.827, -11.523], [-4.534, 4.816, -11.418], [-2.389, 10.11, -11.474], [-2.285, 3.056, -11.288], [-6.919, 8.367, -9.356], [-2.334, 8.239, -9.334], [-9.119, 6.55, -9.46], [-0.086, 6.486, -9.254], [-4.676, 6.687, -9.168], [2.336, 7.957, -9.081], [-4.64, 4.917, -6.96], [-4.597, 11.529, -7.036], [-0.013, 4.887, -6.919], [-2.333, 9.837, -6.96], [-6.915, 9.859, -6.95], [-2.324, 3.268, -6.95], [-2.32, 8.201, -4.639], [-6.959, 8.201, -4.639], [-2.32, 1.64, -4.639], [-4.639, 6.561, -4.639], [-9.278, 6.561, -4.639], [0.0, 6.561, -4.639], [-4.639, 4.92, -2.32], [-4.639, 11.481, -2.32], [0.0, 4.92, -2.32], [-2.32, 9.841, -2.32], [-6.959, 9.841, -2.32], [-2.32, 3.28, -2.32], [-2.32, 8.201, 0.0], [-6.959, 8.201, 0.0], [-2.32, 1.64, 0.0], [-4.639, 6.561, 0.0], [-9.278, 6.561, 0.0], [0.0, 6.561, 0.0], [-4.639, 4.92, 2.32], [-4.639, 11.481, 2.32], [0.0, 4.92, 2.32], [-2.32, 9.841, 2.32], [-6.959, 9.841, 2.32], [-2.32, 3.28, 2.32], [-2.32, 8.201, 4.639], [-6.959, 8.201, 4.639], [-2.32, 1.64, 4.639], [-4.639, 6.561, 4.639], [-9.278, 6.561, 4.639], [0.0, 6.561, 4.639], [-4.676, 4.964, 6.945], [-4.623, 11.506, 7.028], [0.019, 4.862, 6.919], [-2.314, 9.793, 6.981], [-6.908, 9.823, 6.982], [-2.369, 3.39, 6.848], [-4.43, 6.725, 9.119], [-0.15, 6.548, 9.175], [2.154, 8.242, 9.107], [-0.102, 0.205, 9.223], [-6.898, 8.141, 9.294], [-2.216, 8.41, 9.37], [-6.288, 9.475, 11.676], [0.355, 4.921, 11.653], [-3.569, 5.765, 11.772], [1.66, 8.504, 11.86], [3.94, 6.601, 12.295], [-2.714, 10.788, 12.274], [-4.187, 7.5, 13.043], [-0.772, 10.001, 13.092], [0.0, 8.579, 13.541], [-1.163, 4.528, 13.572], [-5.761, 7.749, 13.59], [2.418, 4.697, 13.648], [-0.836, 2.379, 13.644], [-2.119, 8.171, 13.668], [1.214, 2.898, 13.64], [-5.502, 5.602, 13.675], [-7.877, 7.311, 13.695], [-3.346, 3.925, 13.702], [0.106, 6.357, 13.757], [-4.456, 9.496, 13.747], [-5.196, 11.058, 14.925], [1.749, 6.153, 14.955], [-3.044, 11.612, 15.002], [1.564, 8.345, 15.041], [3.9, 6.71, 15.02], [-1.726, 3.66, 15.005], [-0.58, 7.793, 15.036], [-2.869, 9.435, 15.041], [-6.354, 6.934, 15.033], [-1.858, 5.88, 15.067], [-3.992, 5.328, 15.022], [0.618, 2.043, 15.046], [-6.512, 9.166, 15.082], [0.432, 4.238, 15.107], [-4.205, 7.51, 15.156], [-0.738, 9.968, 15.163], [-4.611, 11.874, 16.417], [2.344, 6.952, 16.44], [-0.95, 2.278, 16.468], [-2.315, 10.259, 16.484], [-7.916, 7.2, 16.465], [2.536, 4.766, 16.46], [-1.149, 4.488, 16.494], [-5.591, 5.562, 16.479], [0.204, 6.396, 16.505], [-3.441, 6.112, 16.497], [0.042, 8.586, 16.506], [-3.263, 3.921, 16.492], [-4.433, 9.678, 16.496], [-2.116, 8.032, 16.494], [1.187, 2.851, 16.513], [-5.782, 7.762, 16.513], [-5.211, 11.044, 17.91], [-6.378, 6.921, 17.942], [1.756, 6.11, 17.915], [0.584, 2.0, 17.935], [-0.57, 7.748, 17.945], [-1.728, 3.641, 17.939], [-2.896, 9.396, 17.935], [-4.05, 5.281, 17.938], [-6.554, 9.137, 17.936], [-3.077, 11.603, 17.927], [0.405, 4.214, 17.933], [3.889, 6.675, 17.912], [-1.908, 5.852, 17.942], [1.577, 8.31, 17.932], [-4.23, 7.49, 17.944], [-0.754, 9.956, 17.944], [-7.91, 7.217, 19.391], [-4.428, 9.683, 19.386], [-0.949, 2.294, 19.388], [2.533, 4.76, 19.378], [-3.267, 3.933, 19.396], [0.217, 6.4, 19.388], [-5.589, 5.575, 19.398], [-2.106, 8.037, 19.393], [-4.619, 11.88, 19.367], [-5.774, 7.776, 19.382], [2.351, 6.952, 19.371], [1.184, 2.856, 19.383], [0.031, 8.594, 19.383], [-1.13, 4.493, 19.387], [-2.295, 10.238, 19.378], [-3.45, 6.131, 19.385], [-5.208, 11.038, 20.821], [-6.366, 6.94, 20.834], [1.752, 6.12, 20.828], [0.591, 2.018, 20.838], [-0.561, 7.759, 20.838], [-1.724, 3.66, 20.841], [-2.882, 9.398, 20.829], [-4.036, 5.297, 20.839], [-6.554, 9.135, 20.826], [-3.075, 11.598, 20.808], [0.41, 4.214, 20.833], [3.887, 6.677, 20.822], [-1.904, 5.86, 20.825], [1.578, 8.318, 20.823], [-4.23, 7.493, 20.819], [-0.747, 9.958, 20.819], [-7.911, 7.216, 22.286], [-4.423, 9.676, 22.271], [-0.951, 2.296, 22.287], [2.523, 4.757, 22.275], [-3.261, 3.945, 22.303], [0.22, 6.406, 22.292], [-5.583, 5.576, 22.281], [-2.101, 8.045, 22.287], [-4.612, 11.876, 22.265], [-5.77, 7.783, 22.273], [2.348, 6.962, 22.272], [1.186, 2.858, 22.284], [0.044, 8.611, 22.283], [-1.126, 4.506, 22.288], [-2.284, 10.248, 22.267], [-3.441, 6.145, 22.281]]}}, {"contact_face": "(001)", "contact_strains_percent": [4.4, -3.4], "area_angstrom2": 91.3, "formula": "B74Cd36Cr72Te38", "electron_barrier_eV": -0.12, "hole_barrier_eV": 1.36, "interface_energy_J_per_m2": 3.03, "k_mesh": [4, 2, 1], "largest_force_eV_per_angstrom": 0.101, "relaxation_settled": true, "thickest_mixed_layer_angstrom": 0.0, "contact_atoms": 146, "contact_atoms_over_3.6_angstrom_from_the_semiconductors": 103, "structure_from_the_learned_potential": {"lattice_angstrom": [[4.639, 6.561, 0.0], [-9.278, 6.561, 0.0], [2.63, -4.092, 41.566]], "species": ["Cr", "Cr", "Cr", "Cr", "Cr", "B", "B", "B", "Cr", "B", "B", "Cr", "B", "Cr", "B", "B", "Cr", "Cr", "Cr", "Cr", "B", "B", "B", "B", "B", "Cr", "B", "Cr", "B", "Cr", "Cr", "B", "Cr", "Cr", "B", "Cr", "B", "B", "Cr", "B", "Cr", "Cr", "B", "B", "B", "Cr", "B", "Cr", "B", "Te", "Te", "Cd", "Te", "Cd", "Cd", "Te", "Cd", "Te", "Cd", "Te", "Te", "Cd", "Te", "Te", "Te", "Cd", "Cd", "Cd", "Te", "Te", "Te", "Cd", "Cd", "Cd", "Te", "Te", "Te", "Cd", "Cd", "Cd", "Te", "Te", "Te", "Cd", "Cd", "Cd", "Te", "Te", "Te", "Cd", "Cd", "Cd", "Te", "Te", "Te", "Cd", "Cd", "Cd", "Te", "Te", "Te", "Cd", "Cd", "Cd", "Cd", "Cd", "Te", "Cd", "Te", "Te", "Te", "Cd", "Cd", "Te", "Te", "Cd", "Te", "Cd", "Te", "Cd", "Cd", "Te", "Te", "B", "Cr", "B", "Cr", "B", "B", "B", "Cr", "Cr", "B", "Cr", "B", "B", "B", "Cr", "Cr", "Cr", "B", "Cr", "B", "Cr", "B", "B", "Cr", "B", "B", "B", "Cr", "B", "Cr", "Cr", "Cr", "Cr", "B", "Cr", "Cr", "B", "Cr", "Cr", "B", "B", "Cr", "Cr", "Cr", "B", "B", "B", "B", "Cr", "B", "B", "B", "B", "B", "B", "B", "B", "Cr", "Cr", "Cr", "Cr", "Cr", "Cr", "Cr", "Cr", "B", "B", "B", "B", "B", "B", "B", "B", "Cr", "Cr", "Cr", "Cr", "Cr", "Cr", "Cr", "Cr", "B", "B", "B", "B", "B", "B", "B", "B", "Cr", "Cr", "Cr", "Cr", "Cr", "Cr", "Cr", "Cr"], "cartesian_positions_angstrom": [[0.634, 9.074, -16.784], [-3.435, 8.268, -16.776], [-5.763, 4.988, -16.772], [-7.496, 7.451, -16.767], [2.356, 6.623, -16.767], [-4.727, 12.816, -16.781], [-3.553, 4.62, -16.775], [-1.833, 2.178, -16.773], [-5.177, 10.719, -16.758], [-2.989, 10.366, -16.77], [-5.31, 7.102, -16.768], [0.043, 3.348, -16.752], [-1.224, 7.91, -16.764], [-1.685, 5.795, -16.749], [-7.03, 9.568, -16.759], [0.495, 5.449, -16.729], [-0.444, 1.275, -15.451], [-3.932, 6.192, -15.397], [-3.345, 11.926, -15.378], [-1.629, 9.493, -15.336], [-4.423, 4.065, -15.33], [-2.079, 7.357, -15.326], [1.42, 2.438, -15.317], [-6.15, 6.529, -15.297], [3.712, 5.692, -15.29], [-5.66, 8.654, -15.29], [1.985, 8.152, -15.288], [-2.204, 3.733, -15.289], [-3.848, 9.816, -15.279], [1.852, 4.569, -15.279], [0.138, 6.998, -15.258], [-0.352, 4.886, -15.235], [0.612, 9.07, -13.987], [-3.401, 8.22, -13.972], [-6.991, 9.558, -13.92], [-5.715, 5.002, -13.913], [-3.593, 4.588, -13.913], [-1.244, 7.922, -13.909], [0.072, 3.26, -13.906], [-4.708, 12.881, -13.906], [-1.79, 5.839, -13.896], [-7.558, 7.431, -13.895], [-5.321, 7.132, -13.891], [-2.967, 10.317, -13.877], [-1.79, 2.15, -13.847], [2.46, 6.619, -13.842], [0.496, 5.461, -13.802], [-5.113, 10.795, -13.793], [-0.407, 1.298, -13.338], [-3.944, 6.287, -12.239], [-3.018, 11.889, -12.164], [-1.208, 9.227, -11.953], [-0.604, 4.833, -11.808], [-7.451, 9.102, -11.676], [-2.969, 2.145, -11.641], [2.926, 5.227, -11.585], [-4.805, 12.893, -9.362], [-2.159, 8.4, -9.375], [-0.009, 6.522, -9.251], [-7.091, 8.032, -9.167], [2.309, 8.172, -9.037], [-4.52, 6.868, -9.196], [-4.632, 5.032, -7.046], [-4.657, 11.412, -6.967], [-0.008, 4.899, -6.97], [-2.269, 9.89, -6.905], [-6.982, 9.819, -6.928], [-2.368, 3.389, -6.828], [-2.32, 8.201, -4.639], [-6.959, 8.201, -4.639], [-2.32, 1.64, -4.639], [-4.639, 6.561, -4.639], [-9.278, 6.561, -4.639], [0.0, 6.561, -4.639], [-4.639, 4.92, -2.32], [-4.639, 11.481, -2.32], [0.0, 4.92, -2.32], [-2.32, 9.841, -2.32], [-6.959, 9.841, -2.32], [-2.32, 3.28, -2.32], [-2.32, 8.201, 0.0], [-6.959, 8.201, 0.0], [-2.32, 1.64, 0.0], [-4.639, 6.561, 0.0], [-9.278, 6.561, 0.0], [0.0, 6.561, 0.0], [-4.639, 4.92, 2.32], [-4.639, 11.481, 2.32], [0.0, 4.92, 2.32], [-2.32, 9.841, 2.32], [-6.959, 9.841, 2.32], [-2.32, 3.28, 2.32], [-2.32, 8.201, 4.639], [-6.959, 8.201, 4.639], [-2.32, 1.64, 4.639], [-4.639, 6.561, 4.639], [-9.278, 6.561, 4.639], [0.0, 6.561, 4.639], [-4.638, 4.864, 6.908], [-4.623, 11.505, 6.99], [-0.03, 4.925, 6.978], [-2.332, 9.825, 6.947], [-6.966, 9.913, 6.877], [-2.31, 3.23, 6.981], [-4.679, 6.633, 9.074], [0.012, 0.088, 9.247], [-2.311, 8.126, 9.255], [0.032, 6.511, 9.323], [-6.948, 8.27, 9.223], [-2.344, 1.638, 9.37], [-4.738, 4.926, 11.336], [2.399, 3.479, 11.37], [-2.386, 9.766, 11.513], [-0.074, 4.788, 11.608], [-4.555, 11.612, 11.626], [-2.528, 3.173, 11.772], [0.311, 8.564, 13.84], [-5.507, 5.43, 13.912], [-3.09, 8.06, 14.088], [0.73, 5.565, 14.194], [-8.408, 5.955, 14.209], [-0.979, 2.075, 14.426], [-6.448, 9.476, 14.473], [-2.98, 4.597, 15.6], [1.568, 7.522, 16.038], [-2.068, 8.739, 16.077], [-0.121, 9.909, 16.108], [-4.369, 5.436, 16.119], [1.357, 3.869, 16.138], [3.726, 7.051, 16.138], [-0.86, 4.175, 16.143], [-4.343, 9.111, 16.149], [-3.833, 11.209, 16.153], [0.981, 1.732, 16.157], [-2.65, 3.055, 16.17], [-0.327, 6.285, 16.17], [-6.164, 7.867, 16.173], [3.257, 4.952, 16.175], [-2.515, 6.543, 16.193], [-6.609, 5.787, 16.252], [-2.927, 8.177, 17.506], [-2.45, 10.296, 17.515], [2.838, 6.54, 17.531], [-0.719, 7.847, 17.546], [0.533, 3.261, 17.552], [1.13, 8.982, 17.556], [-4.786, 7.022, 17.553], [-5.238, 4.879, 17.555], [-4.68, 10.648, 17.562], [-7.011, 7.354, 17.582], [-4.218, 12.779, 17.583], [-1.164, 5.722, 17.587], [1.023, 5.385, 17.593], [-1.291, 2.088, 17.64], [-6.529, 9.486, 17.642], [-3.03, 4.56, 17.723], [-2.088, 8.74, 18.992], [-4.274, 9.088, 19.005], [1.516, 7.445, 19.022], [-3.818, 11.199, 19.012], [-2.541, 6.635, 19.02], [0.927, 1.714, 19.028], [3.702, 7.088, 19.023], [1.38, 3.825, 19.028], [-0.809, 4.176, 19.033], [-0.23, 9.912, 19.032], [3.256, 4.993, 19.03], [-6.143, 7.914, 19.029], [-0.34, 6.294, 19.031], [-4.42, 5.469, 19.037], [-2.673, 2.98, 19.046], [-6.595, 5.806, 19.042], [0.55, 3.261, 20.474], [2.869, 6.538, 20.469], [-1.19, 5.728, 20.472], [1.124, 8.998, 20.477], [-2.928, 8.186, 20.454], [-5.252, 4.903, 20.476], [-4.665, 10.639, 20.459], [-6.988, 7.361, 20.472], [-1.308, 2.088, 20.473], [1.01, 5.373, 20.473], [-3.051, 4.554, 20.489], [-0.734, 7.84, 20.467], [-4.786, 7.019, 20.472], [-2.465, 10.292, 20.458], [-6.527, 9.472, 20.472], [-4.206, 12.753, 20.468], [1.398, 3.818, 21.916], [3.716, 7.1, 21.912], [-0.346, 6.284, 21.912], [-2.664, 3.0, 21.916], [-2.088, 8.742, 21.906], [-4.407, 5.467, 21.918], [-3.823, 11.201, 21.905], [-6.146, 7.922, 21.918], [3.258, 4.987, 21.909], [0.937, 1.707, 21.917], [1.515, 7.449, 21.911], [-0.803, 4.17, 21.913], [-0.228, 9.914, 21.917], [-2.547, 6.634, 21.914], [-6.605, 5.814, 21.918], [-4.285, 9.09, 21.907], [0.554, 3.257, 23.361], [2.87, 6.537, 23.352], [-1.193, 5.722, 23.354], [1.126, 9.005, 23.354], [-2.937, 8.18, 23.35], [-5.249, 4.911, 23.361], [-4.669, 10.64, 23.35], [-6.986, 7.364, 23.371], [-1.309, 2.092, 23.355], [1.011, 5.372, 23.354], [-3.051, 4.557, 23.36], [-0.732, 7.834, 23.352], [-4.794, 7.021, 23.364], [-2.47, 10.294, 23.342], [-6.522, 9.469, 23.367], [-4.203, 12.754, 23.355]]}, "structure_relaxed_in_r2scan": {"lattice_angstrom": [[4.639, 6.561, 0.0], [-9.278, 6.561, 0.0], [2.636, -4.087, 41.574]], "species": ["Cr", "Cr", "Cr", "Cr", "Cr", "B", "B", "B", "Cr", "B", "B", "Cr", "B", "Cr", "B", "B", "Cr", "Cr", "Cr", "Cr", "B", "B", "B", "B", "B", "Cr", "B", "Cr", "B", "Cr", "Cr", "B", "Cr", "Cr", "B", "Cr", "B", "B", "Cr", "B", "Cr", "Cr", "B", "B", "B", "Cr", "B", "Cr", "B", "Te", "Te", "Cd", "Te", "Cd", "Cd", "Te", "Cd", "Te", "Cd", "Te", "Te", "Cd", "Te", "Te", "Te", "Cd", "Cd", "Cd", "Te", "Te", "Te", "Cd", "Cd", "Cd", "Te", "Te", "Te", "Cd", "Cd", "Cd", "Te", "Te", "Te", "Cd", "Cd", "Cd", "Te", "Te", "Te", "Cd", "Cd", "Cd", "Te", "Te", "Te", "Cd", "Cd", "Cd", "Te", "Te", "Te", "Cd", "Cd", "Cd", "Cd", "Cd", "Te", "Cd", "Te", "Te", "Te", "Cd", "Cd", "Te", "Te", "Cd", "Te", "Cd", "Te", "Cd", "Cd", "Te", "Te", "B", "Cr", "B", "Cr", "B", "B", "B", "Cr", "Cr", "B", "Cr", "B", "B", "B", "Cr", "Cr", "Cr", "B", "Cr", "B", "Cr", "B", "B", "Cr", "B", "B", "B", "Cr", "B", "Cr", "Cr", "Cr", "Cr", "B", "Cr", "Cr", "B", "Cr", "Cr", "B", "B", "Cr", "Cr", "Cr", "B", "B", "B", "B", "Cr", "B", "B", "B", "B", "B", "B", "B", "B", "Cr", "Cr", "Cr", "Cr", "Cr", "Cr", "Cr", "Cr", "B", "B", "B", "B", "B", "B", "B", "B", "Cr", "Cr", "Cr", "Cr", "Cr", "Cr", "Cr", "Cr", "B", "B", "B", "B", "B", "B", "B", "B", "Cr", "Cr", "Cr", "Cr", "Cr", "Cr", "Cr", "Cr"], "cartesian_positions_angstrom": [[0.626, 9.065, -16.766], [-3.438, 8.254, -16.766], [-5.773, 4.981, -16.756], [-7.504, 7.438, -16.748], [2.358, 6.605, -16.758], [-4.73, 12.798, -16.776], [-3.557, 4.6, -16.774], [-1.847, 2.168, -16.771], [-5.182, 10.709, -16.755], [-3.0, 10.351, -16.776], [-5.325, 7.094, -16.774], [0.031, 3.342, -16.738], [-1.229, 7.895, -16.762], [-1.692, 5.779, -16.733], [-7.05, 9.562, -16.766], [0.489, 5.432, -16.737], [-0.451, 1.266, -15.448], [-3.928, 6.184, -15.418], [-3.335, 11.91, -15.406], [-1.639, 9.475, -15.346], [-4.435, 4.065, -15.311], [-2.071, 7.346, -15.31], [1.409, 2.441, -15.302], [-6.157, 6.531, -15.287], [3.729, 5.667, -15.277], [-5.674, 8.649, -15.32], [1.982, 8.137, -15.274], [-2.193, 3.696, -15.3], [-3.852, 9.808, -15.263], [1.85, 4.556, -15.289], [0.132, 6.996, -15.274], [-0.36, 4.883, -15.231], [0.605, 9.063, -14.004], [-3.393, 8.2, -13.979], [-6.984, 9.566, -13.916], [-5.733, 5.028, -13.902], [-3.577, 4.585, -13.908], [-1.215, 7.897, -13.883], [0.05, 3.262, -13.923], [-4.693, 12.875, -13.884], [-1.806, 5.816, -13.893], [-7.56, 7.442, -13.896], [-5.303, 7.155, -13.908], [-2.963, 10.32, -13.874], [-1.809, 2.137, -13.814], [2.477, 6.586, -13.874], [0.494, 5.466, -13.817], [-5.109, 10.813, -13.761], [-0.424, 1.291, -13.32], [-3.951, 6.274, -12.237], [-3.026, 11.904, -12.165], [-1.216, 9.222, -11.963], [-0.605, 4.861, -11.76], [-7.513, 9.083, -11.679], [-2.94, 2.266, -11.624], [2.924, 5.221, -11.545], [-4.798, 12.862, -9.384], [-2.162, 8.415, -9.36], [-0.002, 6.535, -9.308], [-7.092, 8.011, -9.159], [2.321, 8.156, -9.018], [-4.507, 6.85, -9.27], [-4.627, 5.046, -7.037], [-4.651, 11.409, -6.939], [-0.003, 4.919, -6.968], [-2.258, 9.889, -6.932], [-6.987, 9.817, -6.967], [-2.365, 3.39, -6.858], [-2.32, 8.201, -4.639], [-6.959, 8.201, -4.639], [-2.32, 1.64, -4.639], [-4.639, 6.561, -4.639], [-9.278, 6.561, -4.639], [0.0, 6.561, -4.639], [-4.639, 4.92, -2.32], [-4.639, 11.481, -2.32], [0.0, 4.92, -2.32], [-2.32, 9.841, -2.32], [-6.959, 9.841, -2.32], [-2.32, 3.28, -2.32], [-2.32, 8.201, 0.0], [-6.959, 8.201, 0.0], [-2.32, 1.64, 0.0], [-4.639, 6.561, 0.0], [-9.278, 6.561, 0.0], [0.0, 6.561, 0.0], [-4.639, 4.92, 2.32], [-4.639, 11.481, 2.32], [0.0, 4.92, 2.32], [-2.32, 9.841, 2.32], [-6.959, 9.841, 2.32], [-2.32, 3.28, 2.32], [-2.32, 8.201, 4.639], [-6.959, 8.201, 4.639], [-2.32, 1.64, 4.639], [-4.639, 6.561, 4.639], [-9.278, 6.561, 4.639], [0.0, 6.561, 4.639], [-4.636, 4.874, 6.894], [-4.617, 11.505, 6.97], [-0.026, 4.931, 6.962], [-2.325, 9.819, 6.982], [-6.965, 9.91, 6.91], [-2.311, 3.232, 7.006], [-4.677, 6.636, 9.089], [0.017, 0.074, 9.26], [-2.305, 8.137, 9.267], [0.041, 6.507, 9.342], [-6.949, 8.277, 9.231], [-2.332, 1.64, 9.358], [-4.741, 4.924, 11.307], [2.404, 3.471, 11.434], [-2.376, 9.765, 11.585], [-0.075, 4.788, 11.604], [-4.556, 11.625, 11.617], [-2.522, 3.184, 11.803], [0.327, 8.603, 13.79], [-5.49, 5.557, 13.891], [-3.08, 8.113, 14.059], [0.693, 5.609, 14.198], [-8.404, 5.954, 14.218], [-0.976, 2.08, 14.427], [-6.468, 9.489, 14.476], [-2.99, 4.592, 15.592], [1.582, 7.545, 16.006], [-2.072, 8.748, 16.074], [-0.095, 9.885, 16.145], [-4.384, 5.425, 16.084], [1.383, 3.874, 16.156], [3.739, 7.064, 16.145], [-0.852, 4.182, 16.149], [-4.368, 9.1, 16.144], [-3.805, 11.188, 16.137], [0.975, 1.747, 16.154], [-2.629, 3.049, 16.151], [-0.342, 6.302, 16.171], [-6.14, 7.869, 16.177], [3.28, 4.938, 16.181], [-2.534, 6.546, 16.202], [-6.609, 5.783, 16.265], [-2.934, 8.179, 17.492], [-2.453, 10.299, 17.537], [2.841, 6.532, 17.513], [-0.727, 7.841, 17.562], [0.537, 3.26, 17.542], [1.147, 8.963, 17.541], [-4.764, 6.982, 17.57], [-5.238, 4.87, 17.542], [-4.671, 10.642, 17.551], [-7.012, 7.352, 17.568], [-4.222, 12.766, 17.602], [-1.175, 5.724, 17.576], [1.016, 5.379, 17.611], [-1.28, 2.079, 17.665], [-6.518, 9.479, 17.673], [-3.035, 4.558, 17.722], [-2.095, 8.73, 18.998], [-4.276, 9.075, 18.982], [1.515, 7.439, 19.008], [-3.823, 11.187, 19.014], [-2.553, 6.641, 19.012], [0.926, 1.706, 19.009], [3.695, 7.076, 19.032], [1.37, 3.82, 19.032], [-0.808, 4.162, 19.012], [-0.226, 9.898, 19.026], [3.256, 4.98, 19.014], [-6.142, 7.896, 19.032], [-0.356, 6.292, 19.032], [-4.428, 5.459, 19.038], [-2.674, 2.968, 19.041], [-6.6, 5.8, 19.031], [0.548, 3.253, 20.474], [2.866, 6.527, 20.472], [-1.197, 5.722, 20.469], [1.129, 8.989, 20.475], [-2.926, 8.186, 20.459], [-5.252, 4.894, 20.472], [-4.663, 10.63, 20.46], [-6.988, 7.353, 20.472], [-1.311, 2.08, 20.458], [0.999, 5.37, 20.464], [-3.05, 4.548, 20.464], [-0.735, 7.836, 20.465], [-4.784, 7.012, 20.478], [-2.466, 10.29, 20.46], [-6.531, 9.462, 20.463], [-4.207, 12.743, 20.47], [1.389, 3.812, 21.917], [3.704, 7.096, 21.915], [-0.356, 6.277, 21.915], [-2.668, 2.994, 21.919], [-2.092, 8.738, 21.912], [-4.412, 5.457, 21.919], [-3.828, 11.192, 21.912], [-6.155, 7.916, 21.922], [3.254, 4.978, 21.92], [0.934, 1.699, 21.923], [1.515, 7.438, 21.926], [-0.805, 4.159, 21.925], [-0.227, 9.907, 21.91], [-2.544, 6.623, 21.914], [-6.604, 5.8, 21.914], [-4.285, 9.084, 21.912], [0.559, 3.25, 23.371], [2.872, 6.53, 23.364], [-1.195, 5.71, 23.361], [1.126, 9.0, 23.361], [-2.933, 8.171, 23.361], [-5.255, 4.907, 23.37], [-4.671, 10.636, 23.362], [-6.98, 7.358, 23.376], [-1.306, 2.085, 23.37], [1.01, 5.365, 23.361], [-3.06, 4.554, 23.367], [-0.732, 7.825, 23.368], [-4.796, 7.015, 23.367], [-2.472, 10.288, 23.374], [-6.521, 9.463, 23.372], [-4.204, 12.754, 23.354]]}}, {"contact_face": "(001)", "contact_strains_percent": [4.4, -3.4], "area_angstrom2": 91.3, "formula": "B75Cd33Cr72Te34", "electron_barrier_eV": -0.13, "hole_barrier_eV": 1.37, "interface_energy_J_per_m2": 3.0, "k_mesh": [4, 2, 1], "largest_force_eV_per_angstrom": 0.043, "relaxation_settled": true, "thickest_mixed_layer_angstrom": 0.0, "contact_atoms": 147, "contact_atoms_over_3.6_angstrom_from_the_semiconductors": 104, "structure_from_the_learned_potential": {"lattice_angstrom": [[4.639, 6.561, 0.0], [-9.278, 6.561, 0.0], [-2.371, 3.409, 39.423]], "species": ["Cr", "Cr", "B", "Cr", "Cr", "Cr", "B", "Cr", "Cr", "Cr", "B", "B", "B", "B", "B", "B", "Cr", "Cr", "Cr", "Cr", "Cr", "B", "B", "B", "B", "B", "Cr", "B", "B", "Cr", "B", "Cr", "Cr", "Cr", "Cr", "Cr", "Cr", "B", "B", "B", "Cr", "B", "B", "B", "Cr", "B", "Cr", "B", "B", "B", "Te", "Cd", "Cd", "Te", "Cd", "Te", "Te", "Te", "Te", "Cd", "Cd", "Cd", "Te", "Te", "Te", "Cd", "Cd", "Cd", "Te", "Te", "Te", "Cd", "Cd", "Cd", "Te", "Te", "Te", "Cd", "Cd", "Cd", "Te", "Te", "Te", "Cd", "Cd", "Cd", "Te", "Te", "Te", "Cd", "Cd", "Cd", "Te", "Te", "Te", "Cd", "Cd", "Cd", "Te", "Te", "Te", "Cd", "Cd", "Cd", "Cd", "Cd", "Te", "Te", "Cd", "Te", "Te", "Cd", "Te", "Cd", "Te", "Cd", "Te", "B", "Cr", "B", "B", "B", "Cr", "Cr", "B", "B", "B", "B", "B", "Cr", "Cr", "Cr", "Cr", "Cr", "Cr", "B", "Cr", "B", "B", "Cr", "B", "B", "B", "Cr", "Cr", "B", "Cr", "B", "Cr", "Cr", "Cr", "B", "B", "B", "Cr", "B", "Cr", "B", "Cr", "Cr", "Cr", "B", "Cr", "Cr", "B", "B", "B", "B", "B", "B", "B", "B", "B", "B", "Cr", "Cr", "Cr", "Cr", "Cr", "Cr", "Cr", "Cr", "B", "B", "B", "B", "B", "B", "B", "B", "Cr", "Cr", "Cr", "Cr", "Cr", "Cr", "Cr", "Cr", "B", "B", "B", "B", "B", "B", "B", "B", "Cr", "Cr", "Cr", "Cr", "Cr", "Cr", "Cr", "Cr"], "cartesian_positions_angstrom": [[-1.353, 9.044, -16.788], [1.559, 8.223, -16.792], [-0.271, 7.1, -16.808], [-0.183, 0.853, -16.781], [-6.562, 6.585, -16.768], [-0.762, 4.95, -16.78], [2.621, 6.286, -16.79], [2.129, 4.14, -16.768], [-4.258, 9.872, -16.764], [-3.661, 5.763, -16.762], [-2.601, 3.804, -16.782], [0.304, 2.999, -16.782], [-3.206, 7.918, -16.777], [-3.759, 12.023, -16.765], [-6.082, 8.744, -16.756], [-5.504, 4.629, -16.757], [-1.866, 6.892, -15.463], [1.019, 6.084, -15.427], [-5.373, 11.856, -15.385], [-1.276, 2.823, -15.36], [-7.678, 8.581, -15.343], [-0.03, 8.062, -15.325], [-2.947, 8.896, -15.307], [-2.338, 4.75, -15.311], [2.875, 7.274, -15.312], [-8.162, 6.474, -15.301], [-4.177, 3.62, -15.299], [-5.237, 5.595, -15.288], [0.541, 3.973, -15.291], [-2.489, 11.036, -15.283], [-5.872, 9.754, -15.269], [-4.824, 7.767, -15.262], [-1.354, 8.981, -13.997], [1.535, 8.18, -13.974], [-6.527, 6.621, -13.96], [-4.252, 9.898, -13.945], [-3.576, 5.762, -13.938], [0.292, 2.942, -13.912], [-3.741, 12.048, -13.903], [-5.498, 4.553, -13.9], [-0.183, 0.814, -13.881], [-2.589, 3.748, -13.879], [-3.172, 7.896, -13.871], [2.581, 6.331, -13.877], [-0.788, 5.028, -13.867], [-6.103, 8.764, -13.854], [2.091, 4.214, -13.78], [-0.293, 7.165, -13.748], [-1.907, 6.919, -13.327], [1.022, 6.21, -13.236], [-5.145, 11.708, -12.149], [-7.607, 8.337, -12.036], [-1.438, 2.496, -12.035], [-5.248, 5.572, -11.875], [-2.806, 9.318, -11.69], [0.511, 4.771, -11.495], [-2.238, 1.832, -9.363], [-6.997, 8.261, -9.264], [-2.312, 8.14, -9.242], [0.151, 6.711, -9.332], [-4.712, 6.645, -9.084], [-0.04, 0.102, -9.063], [-4.629, 4.868, -6.946], [-4.649, 11.424, -6.957], [0.004, 5.024, -7.027], [-2.309, 9.819, -6.931], [-7.036, 9.891, -6.893], [-2.247, 3.314, -6.908], [-2.32, 8.201, -4.639], [-6.959, 8.201, -4.639], [-2.32, 1.64, -4.639], [-4.639, 6.561, -4.639], [-9.278, 6.561, -4.639], [0.0, 6.561, -4.639], [-4.639, 4.92, -2.32], [-4.639, 11.481, -2.32], [0.0, 4.92, -2.32], [-2.32, 9.841, -2.32], [-6.959, 9.841, -2.32], [-2.32, 3.28, -2.32], [-2.32, 8.201, 0.0], [-6.959, 8.201, 0.0], [-2.32, 1.64, 0.0], [-4.639, 6.561, 0.0], [-9.278, 6.561, 0.0], [0.0, 6.561, 0.0], [-4.639, 4.92, 2.32], [-4.639, 11.481, 2.32], [0.0, 4.92, 2.32], [-2.32, 9.841, 2.32], [-6.959, 9.841, 2.32], [-2.32, 3.28, 2.32], [-2.32, 8.201, 4.639], [-6.959, 8.201, 4.639], [-2.32, 1.64, 4.639], [-4.639, 6.561, 4.639], [-9.278, 6.561, 4.639], [0.0, 6.561, 4.639], [-4.645, 5.146, 7.126], [-4.655, 11.378, 6.92], [0.014, 4.763, 6.846], [-2.187, 9.938, 6.875], [-6.936, 9.724, 6.986], [-2.483, 3.381, 6.879], [0.135, 6.766, 8.688], [-0.172, 0.032, 9.03], [-7.086, 8.083, 9.277], [-2.092, 8.289, 9.196], [-4.486, 6.787, 9.616], [-2.321, 1.798, 9.296], [-4.246, 4.764, 11.701], [1.527, 2.71, 11.722], [-4.455, 8.939, 11.898], [-1.372, 8.999, 11.933], [4.059, 5.857, 11.979], [1.661, 8.442, 12.095], [-0.64, 5.267, 12.278], [-6.566, 7.006, 13.454], [-2.566, 4.273, 13.907], [-1.495, 2.32, 13.965], [-7.839, 8.017, 13.973], [-5.522, 11.266, 13.974], [-0.244, 7.489, 13.968], [-5.532, 5.14, 13.989], [0.848, 5.605, 13.986], [-2.079, 6.43, 13.99], [-4.995, 7.201, 14.008], [0.227, 9.625, 14.008], [-2.65, 10.518, 14.021], [0.335, 3.458, 14.037], [-6.01, 9.096, 14.028], [2.695, 6.746, 14.047], [-8.257, 5.9, 14.062], [-3.141, 8.376, 14.052], [2.121, 4.59, 15.358], [-4.154, 4.122, 15.358], [-0.216, 1.334, 15.381], [-1.268, 3.31, 15.382], [3.988, 5.729, 15.387], [-3.656, 6.244, 15.389], [1.064, 6.591, 15.39], [1.652, 2.468, 15.403], [-1.8, 7.397, 15.403], [-1.35, 9.516, 15.426], [-4.231, 10.324, 15.431], [-4.723, 8.201, 15.436], [1.552, 8.704, 15.429], [-2.399, 11.47, 15.463], [-0.783, 5.415, 15.49], [-6.563, 7.044, 15.582], [-2.563, 4.265, 16.854], [-5.56, 11.322, 16.856], [-1.495, 2.308, 16.855], [0.837, 5.586, 16.856], [2.667, 6.712, 16.861], [0.25, 9.694, 16.857], [0.338, 3.436, 16.868], [-2.077, 6.413, 16.868], [-0.231, 7.542, 16.874], [-3.724, 12.461, 16.884], [-5.447, 5.077, 16.883], [-7.894, 8.057, 16.883], [-3.129, 8.351, 16.885], [-6.042, 9.179, 16.894], [-4.95, 7.222, 16.898], [-2.652, 10.491, 16.893], [1.076, 6.561, 18.307], [3.96, 5.742, 18.311], [-1.25, 3.285, 18.305], [-1.821, 7.384, 18.317], [-2.409, 11.485, 18.323], [1.641, 2.468, 18.322], [-4.139, 4.102, 18.31], [-4.724, 8.209, 18.329], [1.559, 8.704, 18.306], [-0.196, 1.325, 18.315], [-0.759, 5.427, 18.311], [-1.334, 9.524, 18.316], [-6.567, 7.071, 18.338], [2.13, 4.603, 18.311], [-3.656, 6.243, 18.32], [-4.253, 10.349, 18.318], [0.825, 5.581, 19.758], [-5.564, 11.323, 19.759], [-1.495, 2.301, 19.758], [-2.064, 6.397, 19.758], [-2.656, 10.499, 19.755], [-7.882, 8.042, 19.767], [0.256, 9.679, 19.753], [-4.974, 7.22, 19.764], [0.338, 3.438, 19.761], [-6.045, 9.18, 19.768], [2.657, 6.719, 19.761], [-2.547, 4.256, 19.754], [-3.132, 8.356, 19.764], [-3.728, 12.461, 19.758], [-0.227, 7.536, 19.762], [-5.45, 5.076, 19.753], [1.071, 6.562, 21.21], [3.959, 5.747, 21.205], [-1.244, 3.283, 21.208], [-1.822, 7.382, 21.196], [-2.408, 11.491, 21.189], [1.646, 2.461, 21.216], [-4.14, 4.106, 21.192], [-4.73, 8.203, 21.202], [1.562, 8.706, 21.201], [-0.19, 1.323, 21.211], [-0.757, 5.423, 21.207], [-1.337, 9.526, 21.184], [-6.57, 7.066, 21.208], [2.124, 4.603, 21.209], [-3.659, 6.245, 21.197], [-4.251, 10.35, 21.188]]}, "structure_relaxed_in_r2scan": {"lattice_angstrom": [[4.639, 6.561, 0.0], [-9.278, 6.561, 0.0], [-2.368, 3.418, 39.424]], "species": ["Cr", "Cr", "B", "Cr", "Cr", "Cr", "B", "Cr", "Cr", "Cr", "B", "B", "B", "B", "B", "B", "Cr", "Cr", "Cr", "Cr", "Cr", "B", "B", "B", "B", "B", "Cr", "B", "B", "Cr", "B", "Cr", "Cr", "Cr", "Cr", "Cr", "Cr", "B", "B", "B", "Cr", "B", "B", "B", "Cr", "B", "Cr", "B", "B", "B", "Te", "Cd", "Cd", "Te", "Cd", "Te", "Te", "Te", "Te", "Cd", "Cd", "Cd", "Te", "Te", "Te", "Cd", "Cd", "Cd", "Te", "Te", "Te", "Cd", "Cd", "Cd", "Te", "Te", "Te", "Cd", "Cd", "Cd", "Te", "Te", "Te", "Cd", "Cd", "Cd", "Te", "Te", "Te", "Cd", "Cd", "Cd", "Te", "Te", "Te", "Cd", "Cd", "Cd", "Te", "Te", "Te", "Cd", "Cd", "Cd", "Cd", "Cd", "Te", "Te", "Cd", "Te", "Te", "Cd", "Te", "Cd", "Te", "Cd", "Te", "B", "Cr", "B", "B", "B", "Cr", "Cr", "B", "B", "B", "B", "B", "Cr", "Cr", "Cr", "Cr", "Cr", "Cr", "B", "Cr", "B", "B", "Cr", "B", "B", "B", "Cr", "Cr", "B", "Cr", "B", "Cr", "Cr", "Cr", "B", "B", "B", "Cr", "B", "Cr", "B", "Cr", "Cr", "Cr", "B", "Cr", "Cr", "B", "B", "B", "B", "B", "B", "B", "B", "B", "B", "Cr", "Cr", "Cr", "Cr", "Cr", "Cr", "Cr", "Cr", "B", "B", "B", "B", "B", "B", "B", "B", "Cr", "Cr", "Cr", "Cr", "Cr", "Cr", "Cr", "Cr", "B", "B", "B", "B", "B", "B", "B", "B", "Cr", "Cr", "Cr", "Cr", "Cr", "Cr", "Cr", "Cr"], "cartesian_positions_angstrom": [[-1.359, 9.046, -16.767], [1.558, 8.222, -16.79], [-0.274, 7.096, -16.798], [-0.178, 0.855, -16.757], [-6.545, 6.586, -16.766], [-0.763, 4.952, -16.762], [2.631, 6.291, -16.786], [2.132, 4.143, -16.739], [-4.249, 9.878, -16.738], [-3.668, 5.766, -16.745], [-2.601, 3.816, -16.765], [0.302, 3.01, -16.768], [-3.202, 7.926, -16.773], [-3.748, 12.033, -16.762], [-6.072, 8.754, -16.746], [-5.499, 4.631, -16.763], [-1.874, 6.896, -15.457], [1.026, 6.08, -15.442], [-5.351, 11.853, -15.39], [-1.29, 2.825, -15.344], [-7.654, 8.581, -15.333], [-0.035, 8.048, -15.322], [-2.953, 8.902, -15.284], [-2.348, 4.756, -15.268], [2.887, 7.26, -15.293], [-8.139, 6.476, -15.281], [-4.188, 3.617, -15.318], [-5.23, 5.588, -15.284], [0.531, 3.975, -15.282], [-2.472, 11.044, -15.313], [-5.872, 9.755, -15.252], [-4.776, 7.75, -15.277], [-1.346, 8.968, -14.015], [1.529, 8.181, -14.007], [-6.484, 6.601, -13.963], [-4.278, 9.92, -13.94], [-3.609, 5.78, -13.945], [0.294, 2.944, -13.904], [-3.707, 12.044, -13.896], [-5.489, 4.548, -13.898], [-0.174, 0.812, -13.877], [-2.648, 3.765, -13.84], [-3.176, 7.903, -13.834], [2.586, 6.333, -13.852], [-0.777, 5.043, -13.88], [-6.071, 8.75, -13.847], [2.084, 4.234, -13.785], [-0.293, 7.158, -13.709], [-1.917, 6.925, -13.313], [1.023, 6.189, -13.252], [-5.1, 11.738, -12.098], [-7.584, 8.346, -12.055], [-1.515, 2.571, -12.04], [-5.313, 5.477, -11.813], [-2.751, 9.48, -11.695], [0.468, 4.743, -11.427], [-2.257, 1.803, -9.344], [-7.026, 8.202, -9.253], [-2.339, 8.162, -9.256], [0.111, 6.714, -9.384], [-4.707, 6.619, -9.131], [-0.073, 0.053, -9.101], [-4.635, 4.872, -6.933], [-4.674, 11.406, -6.931], [-0.009, 5.034, -7.015], [-2.32, 9.818, -6.96], [-7.069, 9.87, -6.936], [-2.252, 3.305, -6.941], [-2.32, 8.201, -4.639], [-6.959, 8.201, -4.639], [-2.32, 1.64, -4.639], [-4.639, 6.561, -4.639], [-9.278, 6.561, -4.639], [0.0, 6.561, -4.639], [-4.639, 4.92, -2.32], [-4.639, 11.481, -2.32], [0.0, 4.92, -2.32], [-2.32, 9.841, -2.32], [-6.959, 9.841, -2.32], [-2.32, 3.28, -2.32], [-2.32, 8.201, 0.0], [-6.959, 8.201, 0.0], [-2.32, 1.64, 0.0], [-4.639, 6.561, 0.0], [-9.278, 6.561, 0.0], [0.0, 6.561, 0.0], [-4.639, 4.92, 2.32], [-4.639, 11.481, 2.32], [0.0, 4.92, 2.32], [-2.32, 9.841, 2.32], [-6.959, 9.841, 2.32], [-2.32, 3.28, 2.32], [-2.32, 8.201, 4.639], [-6.959, 8.201, 4.639], [-2.32, 1.64, 4.639], [-4.639, 6.561, 4.639], [-9.278, 6.561, 4.639], [0.0, 6.561, 4.639], [-4.644, 5.151, 7.106], [-4.646, 11.392, 6.916], [0.001, 4.758, 6.836], [-2.179, 9.942, 6.893], [-6.93, 9.742, 6.992], [-2.501, 3.368, 6.91], [0.105, 6.766, 8.696], [-0.157, 0.019, 9.081], [-7.082, 8.097, 9.264], [-2.142, 8.256, 9.159], [-4.518, 6.769, 9.727], [-2.332, 1.764, 9.292], [-4.302, 4.699, 11.687], [1.507, 2.687, 11.751], [-4.469, 8.942, 11.892], [-1.392, 8.899, 11.931], [4.066, 5.79, 11.95], [1.665, 8.405, 12.127], [-0.647, 5.291, 12.278], [-6.576, 6.998, 13.46], [-2.559, 4.287, 13.909], [-1.466, 2.3, 13.943], [-7.843, 8.026, 13.956], [-5.537, 11.259, 13.989], [-0.237, 7.491, 13.983], [-5.514, 5.153, 14.013], [0.868, 5.608, 13.993], [-2.08, 6.412, 13.991], [-4.997, 7.215, 13.976], [0.242, 9.62, 14.021], [-2.663, 10.535, 14.006], [0.316, 3.496, 14.038], [-6.002, 9.09, 14.058], [2.738, 6.722, 14.063], [-8.291, 5.918, 14.074], [-3.186, 8.403, 14.053], [2.128, 4.605, 15.405], [-4.144, 4.127, 15.353], [-0.189, 1.324, 15.394], [-1.263, 3.307, 15.364], [3.993, 5.727, 15.397], [-3.656, 6.258, 15.4], [1.081, 6.598, 15.385], [1.642, 2.482, 15.386], [-1.81, 7.405, 15.377], [-1.354, 9.526, 15.422], [-4.226, 10.338, 15.446], [-4.723, 8.207, 15.435], [1.57, 8.704, 15.443], [-2.398, 11.488, 15.446], [-0.76, 5.42, 15.511], [-6.565, 7.051, 15.588], [-2.559, 4.279, 16.825], [-5.555, 11.337, 16.877], [-1.484, 2.326, 16.855], [0.849, 5.603, 16.867], [2.683, 6.721, 16.87], [0.254, 9.708, 16.858], [0.347, 3.45, 16.855], [-2.079, 6.429, 16.872], [-0.233, 7.551, 16.852], [-3.733, 12.478, 16.874], [-5.427, 5.08, 16.862], [-7.893, 8.076, 16.888], [-3.126, 8.359, 16.88], [-6.04, 9.193, 16.881], [-4.945, 7.229, 16.9], [-2.644, 10.509, 16.888], [1.082, 6.576, 18.312], [3.968, 5.748, 18.325], [-1.245, 3.298, 18.305], [-1.816, 7.391, 18.317], [-2.4, 11.494, 18.316], [1.645, 2.478, 18.323], [-4.132, 4.106, 18.31], [-4.717, 8.214, 18.327], [1.563, 8.718, 18.293], [-0.2, 1.336, 18.312], [-0.755, 5.441, 18.3], [-1.339, 9.537, 18.31], [-6.565, 7.079, 18.321], [2.129, 4.615, 18.32], [-3.656, 6.249, 18.327], [-4.24, 10.353, 18.316], [0.824, 5.601, 19.767], [-5.557, 11.333, 19.767], [-1.494, 2.321, 19.761], [-2.059, 6.411, 19.766], [-2.65, 10.513, 19.76], [-7.877, 8.052, 19.767], [0.262, 9.689, 19.755], [-4.97, 7.234, 19.771], [0.347, 3.449, 19.772], [-6.032, 9.184, 19.761], [2.664, 6.73, 19.765], [-2.537, 4.266, 19.761], [-3.124, 8.362, 19.765], [-3.714, 12.467, 19.764], [-0.224, 7.548, 19.763], [-5.445, 5.082, 19.759], [1.079, 6.576, 21.221], [3.965, 5.754, 21.214], [-1.233, 3.297, 21.216], [-1.817, 7.39, 21.209], [-2.406, 11.497, 21.201], [1.657, 2.463, 21.215], [-4.129, 4.114, 21.2], [-4.73, 8.216, 21.216], [1.573, 8.718, 21.224], [-0.189, 1.332, 21.214], [-0.754, 5.437, 21.23], [-1.332, 9.532, 21.206], [-6.56, 7.068, 21.216], [2.126, 4.613, 21.217], [-3.666, 6.257, 21.216], [-4.248, 10.354, 21.209]]}}], "notes_on_the_results": {"notes": ["in cell 1 the two interfaces together are rich in the semiconductor's anions, as the search could choose among a face's endings and add atoms; a real contact with fewer to draw on could have another barrier", "at electron barriers under 0.12 eV the Fermi level is inside r²SCAN's own conduction band, whose electrons may hold the barrier up", "the search could add or remove atoms at the chemical potentials given, as if from a reservoir, and the interface energy includes what that gained; had the two crystals been their only source, with pure elements left over, the same cells would give 3.32 J/m², or less if those elements reacted in turn", "the calculated gap is 0.2 to 0.4 eV narrower than the measured one"]}, "run_times": ["structure search with the learned potential PET-MAD, 4 runs (211 to 231 atoms): 925 to 1,299 s each on 16 vCPUs (AMD EPYC, Intel Xeon).", "r²SCAN relaxation in our DFT code, 3 runs (211 to 220 atoms): 616 to 988 s each on 16 vCPUs (Intel Xeon).", "r²SCAN single point in our DFT code (211 atoms): 369 s on 60 vCPUs (AMD EPYC).", "r²SCAN relaxation in our DFT code (231 atoms): 465 s on 60 vCPUs (Intel Xeon).", "r²SCAN single point in our DFT code, 3 runs (214 to 231 atoms): 113 to 181 s each on 60 vCPUs (AMD EPYC, Intel Xeon)."]}